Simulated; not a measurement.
{"formula": "NaTl2RhCl6", "space_group": "Fm-3m", "property": "refractive index and optical absorption", "method": {"name": "r²SCAN+rVV10 by independent particles, moved to HSE06's gap, without excitons, local fields, phonons or spin–orbit coupling", "program": "dft", "known_error": "In our tests on 54 crystals with direct gaps over 1.2 eV, it missed the refractive index measured below the gap by 3% on average, while Abbe numbers were about a quarter too high, and absorption near the edge was often only half the measured."}, "notes": ["If p, d or f levels of Tl form a band edge, spin–orbit coupling mixes them, which can brighten a weak or forbidden transition, though not one that parity forbids.", "If this gap lies between the filled and the empty d levels of Rh, excitations within that shell can absorb light far below it.", "The onsets share the error of HSE06's gap. In our tests on 13 compounds of Ru, Rh or Os without moments, to which it gave under 2.3 eV, HSE06's gap was always wider than the measured one, by 0.35 eV on average.", "In our tests on five halides of Tl or Pb, HSE06's gap with the coupling was 0.4 to 1.0 eV narrower than the measured one.", "The remaining notes are on the crystal's structure and ground state.", "In our tests on compounds of Rh, Ir, Pd, Pt or Au with oxygen or a halogen, the gap in r²SCAN+rVV10 was typically 30 to 50% narrower than HSE06's, which may itself be too wide."], "caution": "Some of these results are doubtful; see the notes after them.", "values": {"refractive_index_at_long_wavelengths": 2.02, "electronic_permittivity": 4.07, "refractive_index_at_589_nm": 2.08, "abbe_number": 22, "onset_of_direct_absorption_at_1_per_μm_eV": 3.18, "onset_above_band_gap_eV": 0.27, "onset_of_direct_absorption_at_10_per_μm_eV": 4.48, "direct_absorption_at_589_nm_per_μm": 0, "efficiency_of_an_ideal_solar_cell_0.5_μm_thick_by_direct_absorption_percent": 2.0}, "structure": {"cell": {"a": 9.951}, "sites": [["Na", "4a", 0, 0, 0], ["Tl", "8c", 0.25, 0.25, 0.25], ["Rh", "4b", 0.5, 0.5, 0.5], ["Cl", "24e", 0.2655, 0, 0]], "relaxed_in": "r²SCAN+rVV10", "starting_structure": "a calculated one from the Alexandria database"}, "ground_state": {"method": "r²SCAN+rVV10", "program": "dft", "energy_above_hull_meV_per_atom": 27, "magnetic_order": "none"}, "notes_on_the_results": {"notes": ["Every transition is moved up by 1.23 eV, which makes the least direct gap 2.98 eV, as in HSE06. The band gap in HSE06 is 2.91 eV, and without phonons nothing is absorbed between the two.", "The transition across r²SCAN+rVV10's least direct gap, at X, is forbidden or nearly so: its Kane energy 2|p|²/m is under 0.01 eV. The first transition at that point whose mean Kane energy is 1 eV or more lies 1.43 eV higher.", "Up to 10 eV, the mean ε₂, smoothed by 0.1 eV, has peaks of 3.5 at 5.2 eV and 8.8 at 7.0 eV.", "Sunlight (AM1.5G) offers 2.4 mA/cm² above the band gap of 2.91 eV, of which a film 500 nm thick on a mirror, with no reflection at its front, absorbs 0.8 by direct transitions. With only the radiative loss of a perfect absorber with that gap, a film's efficiency would be 2.0%.", "Spin–orbit coupling, which is left out, narrows the least direct gap by 0.07 eV, and may move the onsets by as much."]}, "run_times": {"this_property": ["HSE06 single point with band energies (10 atoms, 4×4×4 k-mesh, bands at 1 k-point): 22 s on 16 vCPUs (Intel Xeon).", "r²SCAN+rVV10 single point with independent-particle optics (10 atoms, 4×4×4 k-mesh, 98 bands, k·p interpolation between the k-points): 31 s on 4 vCPUs (Intel Xeon).", "r²SCAN+rVV10 single point with independent-particle optics (10 atoms, 4×4×4 k-mesh, 1 k-point for the optics, 23 empty bands): 18 s on 4 vCPUs (Intel Xeon).", "Together these used 9.1 vCPU-minutes."]}}